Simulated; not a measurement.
{"formula": "VMn4Ru", "space_group": "C2", "property": "Bader charges", "method": {"name": "r²SCAN, with Bader's analysis of the density", "program": "our DFT code", "known_error": "In our tests on over 100 crystals, our DFT code's and VASP's mean charges of an element differed by 0.01 e in the median, and by about 0.3 e at most, in perchlorates, where our DFT code's match a calculation with all the electrons."}, "notes": ["Sites are numbered by element in the order of the structure's list, and are given only where an element's atoms differ by 0.05 e or more.", "A Bader charge is not an oxidation state: in a salt it's usually smaller, and in an alloy it also counts how the atoms share the space.", "Our own script averages the atoms' charges, and gives any maximum of the density on a bond between two like atoms of a non-metal or metalloid to those atoms.", "Electrons between the atoms, as in an electride, count as an atom's unless the density has a maximum there.", "The remaining notes are on the crystal's structure and ground state.", "r²SCAN can give a metal moments that are too large, or that the real one lacks, and can choose the wrong order.", "r²SCAN's large moments on Mn made several metals' volumes over 5% too large in our tests."], "structure": {"cell": {"a": 6.88, "b": 6.855, "c": 4.811, "beta": 133.84}, "sites": [["V", "2a", 0, 0, 0], ["Mn", "4c", 0.0481, 0.6212, 0.7889], ["Mn", "4c", 0.2449, 0.8866, 0.7087], ["Ru", "2b", 0, 0.2551, 0.5]], "relaxed_in": "r²SCAN", "starting_structure": "a calculated one from the Alexandria database"}, "values": {"mean_charges_e": {"V": 0.91, "Mn": 0.0, "Ru": -0.92}, "charges_of_unlike_sites_e": {"Mn1": -0.03, "Mn2": 0.03}, "mean_basin_volumes_Å3": {"V": 11.7, "Mn": 12.6, "Ru": 19.6}}, "ground_state": {"method": "r²SCAN", "program": "our DFT code", "energy_above_hull_meV_per_atom": 253, "magnetic_order": "antiferromagnetic"}, "notes_on_the_results": {"notes": ["The remaining notes are on the crystal's structure and ground state.", "The crystal's relaxation began in space group F-43m with 6 atoms in the primitive cell, and didn't keep that symmetry."]}, "run_times": {"this_property": ["Our DFT code, r²SCAN single point with Bader charges (12 atoms, 500 k-points, spin-polarised): 97 s on 16 vCPUs (Intel Xeon)."]}}